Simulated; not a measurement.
{"formula": "SiOF2", "space_group": "Pbcm", "property": "band gap", "method": {"name": "HSE06, without phonons or spin–orbit coupling, but for the values that name the coupling", "program": "dft"}, "values": {"band_gap_eV": 8.57, "gap_type": "direct", "valence_top_at": "Γ", "conduction_bottom_at": "Γ", "least_direct_gap_eV": 8.57, "band_gap_with_spin_orbit_eV": 8.57}, "structure": {"cell": {"a": 7.021, "b": 5.553, "c": 5.321}, "sites": [["Si", "4d", 0.2318, 0.1085, 0.25], ["O", "4c", 0.2895, 0.25, 0], ["F", "4d", 0.0097, 0.0616, 0.25], ["F", "4d", 0.3325, 0.8566, 0.25]], "relaxed_in": "r²SCAN+rVV10", "starting_structure": "a calculated one from the Open Quantum Materials Database"}, "ground_state": {"method": "r²SCAN+rVV10", "program": "dft", "energy_above_hull_meV_per_atom": 11, "band_gap_eV": 7.26, "magnetic_order": "none"}, "notes_on_the_results": {"notes": ["Spin–orbit coupling doesn't change the gap in r²SCAN on this structure, and so is taken not to change HSE06's.", "The remaining notes are on the crystal's structure and ground state.", "The crystal lies 11 meV per atom above another structure of this formula, one from our own calculations in space group P2_12_12_1."], "on_the_method": {"known_error": "In our tests on 19 crystals other than halides to which it gave over 6 eV, HSE06 missed the measured gap, mostly an edge of absorption, by 0.65 eV on average, and was usually too narrow."}}, "run_times": {"this_property": ["HSE06 single point with band energies (16 atoms, 36 k-points, bands at 3 k-points): 13 s on 16 vCPUs (AMD EPYC).", "r²SCAN single point, 2 runs (16 atoms): 7 s (48 k-points) and 12 s (200 k-points) on 4 vCPUs (Intel Xeon).", "r²SCAN single point with band energies (16 atoms, 48 k-points, bands at 80 k-points): 7 s on 16 vCPUs (AMD EPYC).", "r²SCAN single point with band energies (16 atoms, 48 k-points, bands at 4 k-points): 5 s on 4 vCPUs (Intel Xeon).", "r²SCAN+SOC single point with band energies (16 atoms, 48 k-points, with a search for the band edges over many further k-points): 9 s on 16 vCPUs (AMD EPYC).", "Together these used 9.3 vCPU-minutes.", "Of these, the runs added for a study of the band edges with spin–orbit coupling (methods run: r²SCAN, r²SCAN+SOC) used 5.9 vCPU-minutes.", "A calculation may also rest on runs that weren't added for it."]}}